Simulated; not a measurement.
{"formula": "NiIr", "space_group": "P4/mmm", "property": "Bader charges", "method": {"name": "r²SCAN, with Bader's analysis of the density", "program": "our DFT code", "known_error": "In our tests on over 100 crystals, our DFT code's and VASP's mean charges of an element differed by 0.01 e in the median, and by about 0.3 e at most, in perchlorates, where our DFT code's match a calculation with all the electrons."}, "notes": ["A Bader charge is not an oxidation state: in a salt it's usually smaller, and in an alloy it also counts how the atoms share the space.", "Our own script averages the atoms' charges, and gives any maximum of the density on a bond between two like atoms of a non-metal or metalloid to those atoms.", "Electrons between the atoms, as in an electride, count as an atom's unless the density has a maximum there.", "The values leave out spin–orbit coupling."], "caution": "The crystal's structure or ground state is in some doubt; see the notes after the results.", "structure": {"cell": {"a": 2.653, "c": 3.541}, "sites": [["Ni", "1a", 0, 0, 0], ["Ir", "1d", 0.5, 0.5, 0.5]], "relaxed_in": "r²SCAN", "starting_structure": "a calculated one from the Alexandria database"}, "values": {"mean_charges_e": {"Ni": 0.32, "Ir": -0.32}, "mean_basin_volumes_Å3": {"Ni": 9.5, "Ir": 15.4}}, "ground_state": {"method": "r²SCAN", "program": "our DFT code", "energy_above_hull_meV_per_atom": 71, "magnetic_order": "antiferromagnetic"}, "notes_on_the_results": {"notes": ["The remaining notes are on the crystal's structure and ground state.", "The crystal lies 71 meV per atom above another structure of this formula, one from Alexandria in space group I4_1/amd.", "DFT often gives a metal weak moments that the real one lacks, so this one's may not be real.", "Spin–orbit coupling takes the ground state's largest spin moment from 0.54 to 0.37 μB."]}, "run_times": {"this_property": ["Our DFT code, r²SCAN single point with Bader charges (4 atoms, 4,500 k-points, spin-polarised): 60 s on 4 vCPUs (AMD EPYC)."]}}